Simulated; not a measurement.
{"formula": "C13H13FO4", "space_group": "P2_1", "property": "effective masses", "method": {"name": "r²SCAN+rVV10 without spin–orbit coupling or phonons, as the bare bands' conductivity masses, averaged over each edge's carriers at 300 K", "program": "The DFT code and BoltzTraP2 26.3.1"}, "notes": ["A carrier's mass is the harmonic mean over directions.", "The distance to the next band is the least at one k-point, among the states within 0.1 eV of the edge.", "A density-of-states mass gives the effective density of states at 300 K, and can lie under the conductivity mass where a band isn't parabolic.", "Values are capped at 50 mₑ. A heavier mass is only rough, and the interpolation's noise can make it far too light.", "Coordinates of k are in the reciprocal axes of the conventional cell.", "The remaining notes are on the crystal's structure and ground state.", "In a crystal of molecules, the gap in r²SCAN+rVV10 was typically 35 to 45% narrower than by G₀W₀ in our tests."], "structure": {"cell": {"a": 6.086, "b": 10.53, "c": 8.704, "beta": 106.78}, "sites": [["C", "2a", 0.0256, 0, 0.2032], ["C", "2a", 0.023, 0.6995, 0.4383], ["C", "2a", 0.0298, 0.5552, 0.2137], ["C", "2a", 0.0439, 0.9805, 0.0348], ["C", "2a", 0.1192, 0.7932, 0.5504], ["C", "2a", 0.139, 0.656, 0.3324], ["C", "2a", 0.1482, 0.3974, 0.071], ["C", "2a", 0.221, 0.5043, 0.7891], ["C", "2a", 0.3334, 0.8428, 0.5567], ["C", "2a", 0.355, 0.7051, 0.3396], ["C", "2a", 0.371, 0.4115, 0.024], ["C", "2a", 0.3718, 0.6029, 0.8985], ["C", "2a", 0.4515, 0.7981, 0.4522], ["H", "2a", 0.0258, 0.8264, 0.6316], ["H", "2a", 0.1116, 0.9212, 0.2779], ["H", "2a", 0.1019, 0.2969, 0.0659], ["H", "2a", 0.1337, 0.0245, 0.768], ["H", "2a", 0.1432, 0.1596, 0.5665], ["H", "2a", 0.2132, 0.9412, 0.0404], ["H", "2a", 0.2265, 0.5095, 0.6652], ["H", "2a", 0.2736, 0.6854, 0.9168], ["H", "2a", 0.3813, 0.3369, 0.5413], ["H", "2a", 0.4106, 0.9171, 0.6412], ["H", "2a", 0.4443, 0.6704, 0.2568], ["H", "2a", 0.5023, 0.3457, 0.0907], ["H", "2a", 0.5153, 0.6319, 0.8547], ["O", "2a", 0.0128, 0.0967, 0.9465], ["O", "2a", 0.1768, 0.4466, 0.2283], ["O", "2a", 0.3239, 0.3867, 0.858], ["O", "2a", 0.4609, 0.5362, 0.0476], ["F", "2a", 0.1422, 0.1114, 0.2666]], "relaxed_in": "r²SCAN+rVV10", "starting_structure": "a measured one from the Crystallography Open Database"}, "values": {"electron_mass_mₑ": 4.5, "electron_masses_by_direction_mₑ": {"along b": 2.0, "at 2° from a": 6.2, "at 2° from the normal to the ab plane": "over 50"}, "electron_density_of_states_mass_mₑ": 5.4, "effective_density_of_conduction_states_at_300_K_per_cm3": 3.1e+20, "conduction_bottom_at": "zone-boundary point k = (0, 0, 0.5)", "distance_to_the_next_conduction_band_eV": 0.12, "hole_mass_mₑ": 39, "hole_masses_by_direction_mₑ": {"along b": 30, "at 18° from the normal to the bc plane": 35, "at 18° from c": "over 50"}, "hole_density_of_states_mass_mₑ": 19, "effective_density_of_valence_states_at_300_K_per_cm3": 2.1e+21, "valence_top_at": "Γ", "distance_to_the_next_valence_band_eV": 0.0}, "ground_state": {"method": "r²SCAN+rVV10", "program": "dft", "energy_above_hull_meV_per_atom": 269, "magnetic_order": "none"}, "notes_on_the_results": {"notes": ["Electrons, whose edge lies at the zone-boundary point k = (0, 0, 0.5): 2.03 mₑ along b, 6.19 at 2° from a and 110 at 2° from the normal to the ab plane, with a harmonic mean of 4.52. Their density-of-states mass, with all bands and valleys, is 5.38 mₑ. At the edge's own wavevector, the next band lies 0.35 eV higher. Among the states within 0.1 eV of the edge, that vertical distance falls to about 0.12 eV.", "Holes, whose edge lies at Γ: 29.6 mₑ along b, 34.7 at 18° from the normal to the bc plane and 70 at 18° from c, with a harmonic mean of 39.0. Their density-of-states mass, with all bands and valleys, is 19.3 mₑ. At the edge's own wavevector, the next band lies 0.04 eV lower. Among the states within 0.1 eV of the edge, that vertical distance falls to zero.", "The remaining notes are on the crystal's structure and ground state.", "Its volume ends 5% smaller than in the measured structure from which it began. The calculation leaves out thermal and zero-point expansion."], "on_the_method": {"known_error": "We have no test on crystals of molecules or on bands as narrow as its electrons' and holes', whose masses depend strongly on the functional, and whose real carriers often hop as small polarons."}}, "run_times": {"this_property": ["r²SCAN+rVV10 single point with band energies, 5 runs (62 atoms, 20 k-points): from 30 s (bands at 38 k-points) to 3.6 min (bands at 320 k-points) on 16 vCPUs (Intel Xeon), summing to 9.2 min.", "BoltzTraP2, band interpolation and Boltzmann transport (62 atoms, 10 bands, 467 irreducible k-points): 4 s on 4 vCPUs (Intel Xeon).", "Together these used 2.4 vCPU-hours."]}}